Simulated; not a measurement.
{"formula": "Cu4NiSi2S7", "space_group": "P1", "property": "magnetic ground state among collinear orders", "method": {"name": "r²SCAN", "program": "dft", "known_error": "On insulators without a U in our tests, it told rightly whether a magnet has a net moment or is an antiferromagnet in 124 of 135, missed measured ordered moments by 0.4 μB on average, and gave an order to 9 of 22 that really have none."}, "notes": ["The moments are spins alone, and a site's is that within a sphere whose radius is about 0.4 of its atom's shortest bond.", "A label such as Cu3 counts that element's sites, in the structure's order."], "caution": "Some of these results are doubtful; see the notes after them.", "structure": {"cell": {"a": 5.258, "b": 6.298, "c": 8.15, "alpha": 97.33, "beta": 91.13, "gamma": 114.22}, "sites": [["Cu", "1a", 0, 0, 0], ["Cu", "1a", 0.1305, 0.2939, 0.4272], ["Cu", "1a", 0.4181, 0.8529, 0.2954], ["Cu", "1a", 0.5775, 0.157, 0.7214], ["Ni", "1a", 0.3073, 0.6055, 0.8704], ["Si", "1a", 0.7185, 0.424, 0.1436], ["Si", "1a", 0.8826, 0.7227, 0.5755], ["S", "1a", 0.086, 0.7017, 0.0808], ["S", "1a", 0.2362, 0.0015, 0.507], ["S", "1a", 0.4004, 0.3009, 0.9424], ["S", "1a", 0.559, 0.5695, 0.3618], ["S", "1a", 0.6938, 0.8562, 0.7685], ["S", "1a", 0.8022, 0.1439, 0.2094], ["S", "1a", 0.9749, 0.4463, 0.6493]], "relaxed_in": "r²SCAN", "starting_structure": "a measured one from the Crystallography Open Database"}, "values": {"magnetic_order": "antiferromagnetic", "kind_of_order_is_decided_in_this_method": true, "net_moment_μB_per_formula_unit": 0.0, "site_moments_μB": {"Cu3": [0.04, -0.04], "Ni": [1.25, -1.25], "S1": [0.04, -0.04], "S7": [0.06, -0.06], "S5": [0.04, -0.04], "S3": [0.06, -0.06]}, "list_of_orders_from_another_structure_or_filling": [{"order": "spins opposed in none of the Ni–Ni pairs at 5.19 Å, all at 6.36 Å and all at 8.17 Å", "energy_meV_per_magnetic_atom": -10.2}, {"order": "spins opposed in none of the Ni–Ni pairs at 5.19 Å, all at 6.36 Å and none at 8.17 Å", "energy_meV_per_magnetic_atom": -7.3}, {"order": "spins opposed in all of the Ni–Ni pairs at 5.19 Å, half at 6.36 Å and none at 8.17 Å", "energy_meV_per_magnetic_atom": -5.0}, {"order": "spins opposed in none of the Ni–Ni pairs at 5.19 Å, none at 6.36 Å and all at 8.17 Å", "energy_meV_per_magnetic_atom": -4.6}, {"order": "the ground state's order (spins opposed in all of the Ni–Ni pairs at 5.19 Å, half at 6.36 Å and all at 8.17 Å)", "energy_meV_per_magnetic_atom": -3.3}, {"order": "parallel spins", "energy_meV_per_magnetic_atom": 0}]}, "ground_state": {"method": "r²SCAN", "program": "dft", "energy_above_hull_meV_per_atom": 4}, "notes_on_the_results": {"notes": ["By their coarse meshes of k-points, the list's energies can be several meV off.", "The runs in the list of orders had another structure, spin state or filling of the orbitals than the ground state, so their energies don't measure the coupling of its spins.", "The crystal's relaxation began in space group C2 with 14 atoms in the primitive cell, and didn't keep that symmetry.", "Spins are opposed in all of the Ni–Ni pairs at 5.26 Å and in all at 6.30 Å. The spins form alternating (1 −1 1) layers, 4.2 Å apart.", "This is the lowest state found from seven collinear starts. The list's distances and energies, per Ni, are from rougher runs with fewer k-points, on the structure to which parallel spins first relaxed. With the two compared states relaxed and with the full k-points, this state lies 7.0 meV per Ni below parallel spins. The order that is lowest in the list ends 86 meV per Ni above this one. The list leaves out the state without moments, which lies at +460.", "Parallel spins gain 89 meV per Ni by a distortion that changes the crystal's symmetry, to which an opposed order led, and the comparison allows for that.", "Calculated moments can open a gap as narrow as this crystal's in one that is really a metal, as r²SCAN's do in TaSe₂, though a real gap may also be wider."]}}